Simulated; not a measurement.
{"formula": "La2Ni4GeP3", "space_group": "P-4m2", "property": "optical response and colour of a metal", "method": {"name": "r²SCAN", "program": "dft", "known_error": "In our tests on 21 metals, its reflectance near 633 nm missed the measured one by 4 percentage points in the median, but by 19 to 28 in copper, TiN and AuAl₂, and in an earlier test by 38 in VN."}, "notes": ["The spectrum is that of independent particles, without local fields or spin–orbit coupling. The free electrons' damping isn't calculated, but taken as 0.1 eV. The transitions between bands are smeared by 0.1 eV, and their lifetimes, which would smooth peaks and dips, are left out.", "A reflectance is a flat surface's at normal incidence, and the colour is that of its mirror reflection in daylight. They and ε are means over polarisations. The film is free-standing and has that mean ε, and the sunlight is AM1.5G. The sphere is far smaller than the wavelength, and a value for a range is a mean over photon energy. The dip is the lowest clear local minimum from 390 to 750 nm, and its place is only rough.", "r²SCAN misplaces the f levels of La, so the transitions from or to them are unreliable.", "The lowest plasmon is taken as the first energy at which ε₁ rises through zero with an ε₂ under 2, or under 5 if that zero is sharp. The strongest peak of energy loss can lie far higher. Over 8 eV ε₁ often grazes zero, so the plasmon can be many eV wide, and another zero could have counted. Its energy hasn't been tested against measurement."], "values": {"unscreened_plasma_energy_of_free_electrons_eV": 3.74, "least_unscreened_plasma_energy_over_polarisations_eV": 2.74, "polarisation_of_plasmon_and_onset": "across c", "lowest_plasmon_eV": 16.18, "interband_onset_eV": null, "reflectance_percent": {"450 nm": 43, "550 nm": 44, "633 nm": 47, "650 nm": 46}, "permittivity_at_633_nm": {"ε1": 2.5, "ε2": 16}, "dip_in_reflectance": {"wavelength_nm": 720, "reflectance_percent": 43}, "interband_ε2": {"0.5 eV": 43, "0.75 eV": 32, "1 eV": 23, "1.25 eV": 18, "1.5 eV": 15, "2 eV": 15, "3 eV": 12, "5 eV": 9.6}, "colour_CIELAB": {"L*": 73, "a*": 2, "b*": 2, "C*": 2}, "sunlight_absorbed_by_an_opaque_piece_percent": 48, "daylight_through_a_10_nm_film_percent": 32, "width_of_hyperbolic_range_eV": 0.0, "absorption_of_a_small_sphere_in_water_um2_per_um3": {"400 to 700 nm": 16, "700 to 1350 nm": 8.1}, "mean_interband_ε2_from_800_to_2500_nm": 25}, "structure": {"cell": {"a": 4.081, "c": 9.439}, "sites": [["La", "2g", 0, 0.5, 0.2452], ["Ni", "1a", 0, 0, 0], ["Ni", "1b", 0.5, 0.5, 0], ["Ni", "2g", 0, 0.5, 0.6237], ["Ge", "1c", 0.5, 0.5, 0.5], ["P", "1d", 0, 0, 0.5], ["P", "2g", 0, 0.5, 0.8745]], "relaxed_in": "r²SCAN", "starting_structure": "a calculated one from the Alexandria database"}, "ground_state": {"method": "r²SCAN", "program": "dft", "energy_above_hull_meV_per_atom": 31, "magnetic_order": "none"}, "notes_on_the_results": {"notes": ["The free electrons' plasma energy is 3.74 eV (4.1 across c and 2.7 along c). The plasmon is given for light polarised across c, where the crystal conducts best. That polarisation's ε₁ first rises through zero at 1.54 eV, but with an ε₂ of 15 that is too damped to count as a plasmon. The lowest zero that is sharp, or has little loss, is the plasmon at 16.18 eV.", "Up to 8 eV, the mean ε₂ of the transitions between bands has local peaks of 12 at 4.7 eV and 10 at 6.5 eV. For light polarised across c, the ε₂ of the transitions between bands is already over 1 at 0.3 eV, the lowest energy that is looked at, so no onset is given. A clear window, in which it stays under 1 just above the plasmon, is looked for only where the plasmon lies under 5 eV.", "At 633 nm, by axis, ε is 1.0 + 20i across c and 5.5 + 9.6i along c. Depending on the polarisation, it reflects 53% across c and 35% along c, a contrast of 17 points by the unrounded values.", "Between 0.5 and 5 eV, a small sphere of it in water absorbs with its most prominent peak at 1.64 eV, where its cross-section for each volume is 12 μm² per μm³ and ε is −0.68 + 10i for the polarisation that absorbs most. By 5 eV that cross-section has risen further, to 50. The sphere's plasmon needs ε₁ near −3.5 and a small ε₂.", "From 5.04 eV to 5.75 eV, ε₁ is negative for one polarisation and positive for another, and that is the widest of several such stretches. But to count as hyperbolic it has to be larger in size than ε₂ in both, and no such range is 0.05 eV wide. Within that stretch it comes nearest at 5.56 eV, where ε is −0.63 + 8.2i across c and 1.7 + 6.7i along c."]}, "run_times": {"this_property": ["r²SCAN single point with independent-particle optics (10 atoms, 384 k-points, 192-point k-mesh for the optics, 155 bands, k·p interpolation between the k-points): 1.9 min on 4 vCPUs (AMD EPYC)."]}}